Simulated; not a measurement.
{"formula": "Cu12Zn3Si", "space_group": "P4/mmm", "property": "optical response and colour of a metal", "method": {"name": "r²SCAN", "program": "dft", "known_error": "In our tests on 21 metals, its reflectance near 633 nm missed the measured one by 4 percentage points in the median, but by 19 to 28 in copper, TiN and AuAl₂, and in an earlier test by 38 in VN."}, "notes": ["The spectrum is that of independent particles, without local fields or spin–orbit coupling. The free electrons' damping isn't calculated, but taken as 0.1 eV. The transitions between bands are smeared by 0.1 eV, and their lifetimes, which would smooth peaks and dips, are left out.", "A reflectance is a flat surface's at normal incidence, and the colour is that of its mirror reflection in daylight. They and ε are means over polarisations. The film is free-standing and has that mean ε, and the sunlight is AM1.5G. The sphere is far smaller than the wavelength, and a value for a range is a mean over photon energy.", "r²SCAN puts the filled d bands of Cu too high, so any transitions from them begin too low, in a true metal by some tenths of an eV.", "The lowest plasmon is taken as the first energy at which ε₁ rises through zero with an ε₂ under 2, or under 5 if that zero is sharp. The strongest peak of energy loss can lie far higher. Over 8 eV ε₁ often grazes zero, so the plasmon can be many eV wide, and another zero could have counted. Its energy hasn't been tested against measurement."], "structure": {"cell": {"a": 3.629, "c": 14.374}, "sites": [["Cu", "1a", 0, 0, 0], ["Cu", "1b", 0, 0, 0.5], ["Cu", "2g", 0, 0, 0.2519], ["Cu", "4i", 0, 0.5, 0.1258], ["Cu", "4i", 0, 0.5, 0.3789], ["Zn", "1c", 0.5, 0.5, 0], ["Zn", "2h", 0.5, 0.5, 0.2513], ["Si", "1d", 0.5, 0.5, 0.5]], "relaxed_in": "r²SCAN", "starting_structure": "a calculated one from the Alexandria database"}, "values": {"unscreened_plasma_energy_of_free_electrons_eV": 7.51, "least_unscreened_plasma_energy_over_polarisations_eV": 7.14, "polarisation_of_plasmon_and_onset": "none, as they are those of the mean ε", "lowest_plasmon_eV": 13.15, "interband_onset_eV": null, "reflectance_percent": {"450 nm": 52, "550 nm": 69, "633 nm": 82, "650 nm": 84}, "permittivity_at_633_nm": {"ε1": -14, "ε2": 5.9}, "interband_ε2": {"0.5 eV": 93, "0.75 eV": 35, "1 eV": 13, "1.25 eV": 11, "1.5 eV": 7.2, "2 eV": 5.3, "3 eV": 8.4, "5 eV": 6.5}, "plasmonic_quality_−ε1/ε2_at_633_nm": 2.3, "colour_CIELAB": {"L*": 87, "a*": 4, "b*": 17, "C*": 17}, "sunlight_absorbed_by_an_opaque_piece_percent": 20, "daylight_through_a_10_nm_film_percent": 44, "width_of_hyperbolic_range_eV": 0.0, "absorption_of_a_small_sphere_in_water_um2_per_um3": {"400 to 700 nm": 27, "700 to 1350 nm": 1.3}, "mean_interband_ε2_from_800_to_2500_nm": 25}, "ground_state": {"method": "r²SCAN", "program": "dft", "energy_above_hull_meV_per_atom": 9, "magnetic_order": "none"}, "notes_on_the_results": {"notes": ["The free electrons' plasma energy is 7.51 eV (7.7 across c and 7.1 along c). With the transitions between bands, the lowest plasmon lies at 13.15 eV, where the mean ε₁ rises through zero and ε₂, with the free electrons' part, is 1.6.", "Up to 8 eV, the mean ε₂ of the transitions between bands has a local peak of 8.8 at 4.2 eV. It is already over 1 at 0.3 eV, the lowest energy that is looked at, so no onset is given. A clear window, in which it stays under 1 just above the plasmon, is looked for only where the plasmon lies under 5 eV.", "At 633 nm, depending on the polarisation, it reflects 81% across c and 84% along c, a contrast of 3 points.", "The absorption of a small sphere of it in water has no strong, clear peak between 0.5 and 5 eV, but rises to 78 μm² per μm³ by 5 eV. The sphere's plasmon needs ε₁ near −3.5 and a small ε₂."]}, "run_times": {"this_property": ["r²SCAN single point with independent-particle optics (16 atoms, 288 k-points, 201 bands, k·p interpolation between the k-points): 2.3 min on 4 vCPUs (AMD EPYC)."]}}